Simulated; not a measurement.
{"title": "InCl(g) → InCl*, on InP(110)", "sort": "adsorption of a growth species", "process": "epitaxy on InP from the vapour, or its doping, pretreatment or contamination", "equation": "InCl(g) → InCl*", "surface": "InP(110): unreconstructed, and the face of cleavage rather than the usual one of growth. It is clean. In the equation, * marks a group on the surface.", "molecules": ["indium monochloride"], "series": [{"series": "adsorption of a growth species, as the reaction changes (crystal: InP; face: (110); cover: none)", "what_changes": "the reaction", "here": "InCl(g) → InCl*"}, {"series": "adsorption of a growth species, as the face changes (reaction: InCl(g) → InCl*; crystal: InP; cover: none)", "what_changes": "the face", "here": "(110)"}, {"series": "adsorption of a growth species, as the crystal changes (reaction: InCl(g) → InCl*; face: (110); cover: none)", "what_changes": "the crystal", "here": "InP"}], "method": {"slab": "The slab has 5 atomic layers, and was built at the bulk's r²SCAN+rVV10 lattice constants. Its lowest layer is held, as is the underside's ending of H. The top's reconstruction and cover were chosen, and weren't tested against others. For this record DFT relaxed all but the 24 held atoms of the slab's 72 (In₃₀P₃₀H₁₂), in a periodic cell of 12.49 by 11.77 Å at 90° (1.47 nm²) that is 25 Å high. Any DFT that went into making the slab beforehand, as for its lattice constants, was done in our DFT code, another plane-wave PAW code.", "dft": "Plane-wave PAW DFT in VASP 6.6.1, with a cutoff of 500 eV, a 2×2 mesh of k-points shifted from Γ by 0.5 and 0.5 of a step, Gaussian smearing of 0.02 eV and a dipole correction. Each gas is one molecule in a box, at the same cutoff. The PAW datasets are VASP's Cl_h, H_GW, In_d and P_h, whose projectors are applied in real space on slabs. Structures were converged on r²SCAN+rVV10's own forces, to 0.03 eV/Å unless a doubt says otherwise, by our optimiser, in which a learned potential only chooses the next point. Each energy is then a single point from a fresh start, with its total moment held at a whole number. Where a closed shell on a slab had orbitals that polarise easily, or a narrow gap, a start with opposed moments was tried too, and a triplet if that won, if the gap was narrow or, in r²SCAN+rVV10, if one atom had filled and empty levels close together. A molecule with a small gap was tried at other total moments. Other methods began from r²SCAN+rVV10's moments, and on a slab kept an open shell's total. The lowest state is given, and that search can miss a lower one. The values in HSE06-D3(BJ), rev-vdW-DF2 and RPBE are such single points on r²SCAN+rVV10's structures, and not those methods' own minima or saddles. RPBE has no dispersion term, so can put a state that dispersion binds, as it does a large adsorbed molecule, far too high. Short launches in RPBE start each run, seed its spins, and print the charges of r²SCAN+rVV10's orbitals, which they then hold still. Their energies and forces, of which VASP can warn, aren't used.", "search": "Where a state's sites or forms were searched, that was done with the potential PET-MAD (PET-MAD-S 1.6, learned from r²SCAN without spin), with D3(BJ) added. DFT relaxed the lowest few, and its lowest is given, passing over any that were seen to have split or swapped atoms. A lower form may exist."}, "known_errors": ["This sort of step hasn't been checked against measurements. Where 17 of our saddles' energies from the gas were set against experiments, mostly for small molecules on silicon and metals, r²SCAN+rVV10 was off by 0.38 eV on average (70% of their mean size), and too low in 16. On the same structures the error was 0.30 eV (55%) in rev-vdW-DF2, 0.28 eV (51%) in RPBE. These checks, and any counts of repeated searches, are from calculations in our DFT code, another code. On our DFT code's structures for 81 cases, VASP's barriers and energies differed from that code's by a mean 0.016 eV in r²SCAN+rVV10 (1.4% of their mean size), by 0.009 eV or less in HSE06-D3(BJ) and RPBE (under 1%), and by 0.031 eV in rev-vdW-DF2 (3%). In the 38 quickest of 64 cases that were repeated whole, r²SCAN+rVV10's values differed by a median 0.013 eV (1%). But three of those searches ended with another path or site, and had values up to fourfold, or 1.5 eV, apart.", "In our DFT code, a finer k-mesh moved barriers and reaction energies by under 0.01 eV on average (under 1%), and by 0.17 eV at most.", "Energies are electronic ones, extrapolated to no smearing, with no zero-point, thermal or entropy terms and no spin–orbit coupling. They hold for this slab and coverage, and the slab's size wasn't varied for this case."], "values": [{"quantity": "adsorption energy", "definition": "The energy with the molecule in the lowest place that was found, less that of the surface and the molecule apart, so it's negative where it binds. No path from the gas was calculated.", "eV": {"r²SCAN+rVV10": -1.68, "HSE06-D3(BJ)": -1.76, "rev-vdW-DF2": -1.42, "RPBE": -0.62}, "agreement": "The slab's 3 methods with dispersion agree on the sign, and span 0.34 eV, or 20% of r²SCAN+rVV10's value. RPBE, without dispersion, has the same sign as r²SCAN+rVV10."}], "notes": ["HSE06-D3(BJ)'s exact exchange is on VASP's coarser grid (PRECFOCK = Fast). "], "states": {"about": "All of these are r²SCAN+rVV10's, unless a key names another method. An atom's number is its place in the cell, and a bonded neighbour is any atom within about 1.3 times the sum of the covalent radii, which at a saddle can be a mere contact. A slab's gap and edges are those of the whole thin slab at its k-points, surface states and underside included, so they aren't the material's own. Those points omit Γ, so they can overstate even the slab's gap, and serve only to compare states. Where a molecule has no bound empty level, its LUMO is a state of its box. The dipole is the whole cell's, and is positive where its positive end is on top. Bader's charges are from VASP's smooth valence density, in basins that critic2 found, and in tests lay up to 0.23 e from those of our DFT code (about 6% of Si's, and 10% of H's). ", "each": [{"state": "the surface", "formula": "In₃₀P₃₀H₁₂", "forms_relaxed_by_dft": 1, "gap_eV": {"r²SCAN+rVV10": 1.96, "HSE06-D3(BJ)": 2.37}, "band_edges_from_the_vacuum_eV": {"r²SCAN+rVV10": {"highest_filled": -5.62, "lowest_empty": -3.66}, "HSE06-D3(BJ)": {"highest_filled": -5.83, "lowest_empty": -3.46}}, "dipole_e_Å": -0.01}, {"state": "InCl in the gas", "formula": "InCl", "bonded_neighbours_Å": {"In1": "Cl2 2.42", "Cl2": "In1 2.42"}, "bader_charges_e": {"In1": 0.67, "Cl2": -0.67}, "homo_lumo_gap_eV": {"r²SCAN+rVV10": 4.28, "HSE06-D3(BJ)": 4.71}}, {"state": "InCl on the surface", "formula": "In₃₁P₃₀H₁₂Cl", "forms_relaxed_by_dft": 2, "bonded_neighbours_Å": {"In73": "Cl74 2.64, P4 2.71, In1 3.09", "Cl74": "In2 2.59, In73 2.64"}, "bader_charges_e": {"In73": 0.63, "Cl74": -0.65}, "gap_eV": {"r²SCAN+rVV10": 1.85, "HSE06-D3(BJ)": 2.25}, "band_edges_from_the_vacuum_eV": {"r²SCAN+rVV10": {"highest_filled": -5.53, "lowest_empty": -3.68}, "HSE06-D3(BJ)": {"highest_filled": -5.73, "lowest_empty": -3.48}}, "dipole_e_Å": 0.03, "positions_Å": "In1 0.02 -0.41 15.52; In2 4.15 -0.35 15.59; P4 2.04 4.25 15.81; In73 1.33 1.94 17.04; Cl74 3.87 1.37 17.49"}]}, "run_times": ["relaxations with the learned potential PET-MAD and D3(BJ) (74 atoms): 106 s on 8 vCPUs (AMD EPYC).", "r²SCAN+rVV10 relaxation in VASP, with the learned potential PET-MAD choosing the steps, 3 runs (72 to 74 atoms): 832 to 1,416 s each on 32 vCPUs (AMD EPYC, Intel Xeon).", "r²SCAN+rVV10 single point in VASP, after a rough start in RPBE, 3 runs (72 to 74 atoms): 433 to 915 s each on 32 vCPUs (AMD EPYC, Intel Xeon).", "rev-vdW-DF2 single point in VASP, after a rough start in RPBE, 2 runs (72 to 74 atoms): 296 to 363 s each on 32 vCPUs (AMD EPYC).", "RPBE single point in VASP, after a rough start in RPBE, 2 runs (72 to 74 atoms): 266 to 507 s each on 32 vCPUs (AMD EPYC, Intel Xeon).", "HSE06-D3(BJ) single point in VASP, after a rough start in RPBE, 2 runs (72 to 74 atoms): 1,704 to 3,062 s each on 32 vCPUs (AMD EPYC, Intel Xeon).", "r²SCAN+rVV10 relaxation of a molecule in VASP, with the learned potential PET-MAD choosing the steps (2 atoms): 108 s on 8 vCPUs (AMD EPYC).", "r²SCAN+rVV10 single point of a molecule in VASP, after a rough start in RPBE (2 atoms): 108 s on 8 vCPUs (Intel Xeon).", "rev-vdW-DF2 single point of a molecule in VASP, after a rough start in RPBE (2 atoms): 122 s on 8 vCPUs (AMD EPYC).", "RPBE single point of a molecule in VASP, after a rough start in RPBE (2 atoms): 47 s on 8 vCPUs (AMD EPYC).", "HSE06-D3(BJ) single point of a molecule in VASP, after a rough start in RPBE (2 atoms): 26 s on 8 vCPUs (AMD EPYC)."]}